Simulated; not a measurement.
{"formula": "La3Hg2", "space_group": "I4/mmm", "property": "relaxed structure and formation energy", "method": {"name": "r²SCAN", "program": "our DFT code", "known_error": "On alloys and other crystals with few anions or none in our tests, it missed measured formation enthalpies by 0.05 eV per atom and volumes by 1.5% on average. Its competing phases and elements may have used any of our builds. Put on one zero, their energies agreed within 0.13 meV per atom in nine of ten, but about one magnetic run in fifty ended in another state."}, "notes": ["A learned potential took the relaxation's first steps, and DFT finished it. No distortion of lower symmetry was looked for, except any that an order of spins or orbitals brings, so the crystal may be unstable against one.", "The values with spin–orbit coupling rest on a further run, with no atom moved and the spins started along c. All the others leave it out. In our tests on six compounds, our DFT code and VASP differed by 0.01 eV per atom on average in the coupling's effect on the formation energy.", "The hull is built from a list of measured and predicted phases of these elements, in the same method. Most of those were relaxed by a learned potential and then loosely by DFT, which in a few left the potential's cell as it was.", "The states at the Fermi level are averaged over about 0.1 eV.", "A label such as La1 counts that element's sites, in the structure's order.", "The formation energy is relative to double hcp La and solid Hg.", "Our list of phases has no other structure of this formula, so none was compared.", "r²SCAN can give a metal moments that are too large, or that the real one lacks, and can choose the wrong order."], "caution": "Some of these results are doubtful; see the notes after them.", "values": {"formation_energy_eV_per_atom": -0.474, "energy_above_hull_meV_per_atom": 18, "cohesive_energy_eV_per_atom": 3.02, "band_gap_eV": 0.0, "states_at_fermi_level_per_eV_per_atom": 0.88, "unenhanced_sommerfeld_coefficient_mJ_per_K2_per_mol_of_atoms": 2.07, "density_g_per_cm3": 8.64, "volume_Å3_per_atom": 31.43, "magnetic_order": "ferromagnetic", "kind_of_order_is_decided_in_this_method": false, "net_moment_μB_per_formula_unit": 1.57, "formation_energy_with_spin_orbit_eV_per_atom": -0.523, "band_gap_with_spin_orbit_eV": 0.0, "states_at_fermi_level_with_spin_orbit_per_eV_per_atom": 0.92, "dimensions_of_bonding": 3, "is_polar": false, "nearest_neighbours_Å": {"La–Hg": 3.31}, "neighbours": {"La1": "8 Hg at 3.42 Å and 6 La (2 at 3.82 and 4 at 3.92 Å)", "La2": "4 Hg at 3.31 Å and 9 La (4 at 3.80, 1 at 3.82 and 4 at 3.92 Å)", "Hg": "8 La (4 at 3.31 and 4 at 3.42 Å)"}, "shortest_distances_of_other_pairs_Å": {"Hg–Hg": 3.92}, "lowest_mixture_of_other_formulas": [{"formula": "La2Hg", "space_group": "Pnma", "share_of_atoms": 0.6, "formation_energy_eV_per_atom": -0.433, "structure_is_from": "Alexandria"}, {"formula": "LaHg", "space_group": "Pm-3m", "share_of_atoms": 0.4, "formation_energy_eV_per_atom": -0.581, "structure_is_from": "the Materials Project"}], "energy_above_that_mixture_meV_per_atom": 18}, "structure": {"cell": {"a": 3.918, "c": 20.48}, "sites": [["La", "2a", 0, 0, 0], ["La", "4e", 0, 0, 0.1866], ["Hg", "4e", 0, 0, 0.402]], "relaxed_in": "r²SCAN", "before_relaxation": {"source": "a calculated one from the Alexandria database", "space_group": "I4/mmm", "cell": {"a": 3.918, "c": 20.214}, "sites": [["La", "2a", 0, 0, 0], ["La", "4e", 0, 0, 0.1903], ["Hg", "4e", 0, 0, 0.3998]]}}, "notes_on_the_results": {"notes": ["The relaxed crystal is itself among the listed phases, one from Alexandria.", "The magnetic order is undecided, since the lowest states are too close to rank with confidence."]}, "run_times": {"relaxation_and_ground_state": ["The learned potential PET-MAD, first guess at the structure, which DFT may not use (5 atoms): 13 s on 4 vCPUs (AMD EPYC).", "Our DFT code, r²SCAN single point, 12 runs: from 4 s (5 atoms, 243 k-points, light settings) to 21 s (5 atoms, 675 k-points, spin-polarised) on 4 vCPUs (AMD EPYC), summing to 2.2 min.", "Our DFT code, r²SCAN single point, 2 runs (10 atoms, 100 k-points, spin-polarised, light settings): 10 to 14 s each on 16 vCPUs (Intel Xeon).", "Our DFT code, r²SCAN relaxation, 2 runs (5 atoms, 256 k-points, spin-polarised, 5 steps): 10 to 13 s each on 16 vCPUs.", "Our DFT code, r²SCAN single point with band energies (5 atoms, 675 k-points, bands at 157 k-points, spin-polarised): 22 s on 16 vCPUs (Intel Xeon).", "Our DFT code, r²SCAN single point with density of states (5 atoms, 144 k-points, 1,152-point k-mesh for the density of states, spin-polarised): 17 s on 4 vCPUs (AMD EPYC).", "Our DFT code, r²SCAN+SOC single point with density of states (5 atoms, 144 k-points, 1,152-point k-mesh for the density of states): 17 s on 16 vCPUs (AMD EPYC).", "Together these used 34 vCPU-minutes."]}}